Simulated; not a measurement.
{"formula": "La2O2(SO4)", "space_group": "C2/c", "property": "point defect", "of": {"defect": "interstitial Li"}, "method": {"name": "r²SCAN supercell at one k-point, searched from several starting structures in PBEsol, corrected for its size, and set against HSE06's band edges", "program": "VASP 6.6.1, with our DFT code for the band edges and the permittivity, and pydefect 0.10.1 for the correction", "known_error": "This sort of defect wasn't checked systematically, but donors' levels deeper than 0.1 eV were 0.4 eV from measured ones on average, and anion vacancies' 0.6 eV; formation energies were 0.5 eV off for Schottky and Frenkel pairs, nearly all in halides, and a like calculation of neutral oxygen vacancies was 0.8 eV off."}, "notes": ["Charges from +1 to −1 were calculated, in a supercell of 72 atoms whose images lie 9.6 Å apart. There, at one mean-value k-point, away from Γ, VASP relaxed seven defect structures with PBEsol, and then, with r²SCAN, the best at each charge that the defect held. A relaxation stops, often at its first step in the second functional, once it is predicted to gain under 4 meV more in the first or 8 meV in the second, and that gain is counted. One that runs out of steps may have up to 50 meV left. The size correction (after Kumagai and Oba) uses a static permittivity of 10.3 to 17.3 by axis.", "Only its likeliest places were calculated, so a lower one may have been missed. Only the nearest neighbours are listed, so longer bonds may be left out. HSE06 often makes so wide a gap too narrow, by a few tenths of an eV or, in the widest, by over 2 eV, so levels may lie further from one edge or both than is given, and one just inside the true gap may be missed. The edges' error also passes into the formation energies of charged states, and of those with a shallow or localised carrier.", "The remaining notes are on the crystal's structure and ground state.", "The gap in r²SCAN is typically 20 to 30% too narrow, by our tests."], "caution": "Some of these results are doubtful; see the notes after them.", "values": {"host_band_gap_eV": 6.79, "stable_charges": [1], "further_charges_may_be_stable": true, "transition_levels": [], "formation_energy_with_fermi_level_at_valence_band_top_eV": {"+1": -1.57}, "formation_energy_with_fermi_level_in_mid_gap_eV": 1.83, "growth_for_these_energies": {"favours_the_defect": "most", "chemical_potentials_from_elements_at_0_K_eV": {"Li": -1.88}, "in_equilibrium_with": ["solid La₂O₃ from the Materials Project", "solid La₂O₂S from the Materials Project", "solid Li₂SO₄ from the Materials Project"]}}, "structure": {"cell": {"a": 14.409, "b": 4.288, "c": 8.389, "beta": 107.05}, "sites": [["La", "8f", 0.1673, 0.0057, 0.0836], ["S", "4e", 0, 0.442, 0.25], ["O", "8f", 0.001, 0.2387, 0.3941], ["O", "8f", 0.0888, 0.3657, 0.7931], ["O", "8f", 0.2473, 0.4869, 0.6236]], "relaxed_in": "r²SCAN", "starting_structure": "a calculated one from the Materials Project"}, "ground_state": {"method": "r²SCAN", "program": "our DFT code", "energy_above_hull_meV_per_atom": 0, "magnetic_order": "none"}, "notes_on_the_results": {"notes": ["Aligned by the mean electrostatic potential, HSE06's valence-band top lies 0.68 eV below r²SCAN's, and its conduction-band bottom 0.79 eV above r²SCAN's, whose gap is 5.33 eV with the supercell's settings. Unless it is said below, a deep level stays put while those edges move, so its depth changes by that edge's shift.", "At a charge of +1, it has 5 O at 1.88 to 2.15 Å. At a charge of −1, it has 4 O at 1.76 to 1.95 Å, and one O atom has moved 1.0 Å off its site.", "From its element at 0 K, whatever else that would form, it costs 1.88 eV less.", "Much of the conduction-band bottom lies on La, whose 4f levels r²SCAN misplaces, so the defect's levels are less sure than usual. At a charge of −1 the defect has more electrons than its kind usually holds. The extra electrons may be trapped on the host's atoms beside it, and no run shows whether they would be lower if trapped far away.", "A charge more negative than 0 would be unusual for this defect, and isn't counted. Whether a charge more negative than +1 is stable isn't known, since that turns on an energy that this method can't give.", "These numbers aren't settled, and are only for information. With the Fermi level at the valence-band top, the formation energy came out at 3.92 eV at a charge of 0 and 6.73 eV at −1. Counted from the valence-band top, the runs put the level (+1/−1) at 4.15 eV.", "O₂ is taken as no richer than at 1000 K and 1 bar, and all else is at 0 K. With the Fermi level less than 1.57 eV above the valence-band top its energy is below zero, so it would form until it had pushed the Fermi level back."]}, "run_times": {"this_property": ["Our DFT code, r²SCAN single point (18 atoms, 36 k-points): 9 s on 4 vCPUs (AMD EPYC).", "Our DFT code, HSE06 single point with band energies (18 atoms, 30 k-points, bands at 3 k-points): 90 s on 16 vCPUs (AMD EPYC).", "Our DFT code, r²SCAN single point with band energies (18 atoms, 80 k-points, bands at 4 k-points): 16 s on 4 vCPUs (AMD EPYC).", "Our DFT code, r²SCAN DFPT Γ-point phonons, permittivity and Born charges with their ground state (18 atoms, 36 k-points, further k-points of its own for the field's response): 34 s on 16 vCPUs (AMD EPYC).", "pydefect, finite-size charge corrections, 7 runs: 2 to 3 s each on 4 vCPUs, summing to 18 s.", "Its runs, timed or not, include those on the perfect crystal, and any on an element, but not those behind its hull of competing phases."]}}